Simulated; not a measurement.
{"formula": "K2LiCu2Cl6", "space_group": "C2/m", "property": "relaxed structure and formation energy", "method": {"name": "r²SCAN+U+rVV10 (U = 3 eV on Cu)", "program": "dft", "known_error": "On oxides, oxysalts and halides of mono- and divalent Cu in our tests, each left out of the fit of its elements' energies, it missed measured formation enthalpies by 0.02 eV per atom on average. Its competing phases and elements may have used any of our builds. Put on one zero, their energies agreed within 0.13 meV per atom in nine of ten, but about one magnetic run in fifty ended in another state."}, "notes": ["The hull is built from a list of measured and predicted phases of these elements, in the same method. Most of those were relaxed by a learned potential and then loosely by DFT, which in a few left the potential's cell as it was.", "The energies of the metals with a U, and of O₂, F₂ and Cl₂, each have a shift that is fitted to measured formation enthalpies.", "The states at the Fermi level are averaged over about 0.1 eV.", "A label such as Cl1 counts that element's sites, in the structure's order.", "The formation energy is relative to bcc K, bcc Li, Cu's fitted energy and Cl₂'s fitted energy.", "Our list of phases has no other structure of this formula, so none was compared.", "r²SCAN+U+rVV10 can choose the wrong magnetic order, or give one to a crystal that really has none."], "caution": "Some of these results are doubtful; see the notes after them.", "structure": {"cell": {"a": 12.447, "b": 6.816, "c": 7.157, "beta": 119.2}, "sites": [["K", "4i", 0.226, 0, 0.6991], ["Li", "2a", 0, 0, 0], ["Cu", "4i", 0.438, 0, 0.2706], ["Cl", "4i", 0.2396, 0, 0.144], ["Cl", "8j", 0.0515, 0.2448, 0.2951]], "relaxed_in": "r²SCAN+U+rVV10 (U = 3 eV on Cu)", "before_relaxation": {"source": "a calculated one from the Alexandria database", "space_group": "C2/m", "cell": {"a": 12.616, "b": 6.949, "c": 7.555, "beta": 118.59}, "sites": [["K", "4i", 0.2151, 0, 0.6885], ["Li", "2a", 0, 0, 0], ["Cu", "4i", 0.4404, 0, 0.2427], ["Cl", "4i", 0.2463, 0, 0.131], ["Cl", "8j", 0.055, 0.2445, 0.2862]]}}, "values": {"formation_energy_eV_per_atom": -1.468, "energy_above_hull_meV_per_atom": 73, "band_gap_eV": 0.0, "states_at_fermi_level_per_eV_per_atom": 0.37, "unenhanced_sommerfeld_coefficient_mJ_per_K2_per_mol_of_atoms": 0.87, "density_g_per_cm3": 2.66, "volume_Å3_per_atom": 24.09, "magnetic_order": "ferromagnetic", "kind_of_order_is_decided_in_this_method": false, "net_moment_μB_per_formula_unit": 1.0, "dimensions_of_bonding": 3, "is_polar": false, "nearest_neighbours_Å": {"Cu–Cl": 2.18, "Li–Cl": 2.52, "K–Cl": 3.11}, "neighbours": {"K": "9 Cl at 3.11 to 3.85 Å and 1 Cu at 3.63 Å [1 more Cl at 4.06 Å]", "Li": "6 Cl (4 at 2.52 and 2 at 2.64 Å) [LiCl₆ octahedron, angles 83 to 97°]", "Cu": "3 Cl (1 at 2.18 and 2 at 2.19 Å) and 1 Cu at 2.87 Å [CuCl₃, with angles of 105 and 126°]", "Cl1": "1 Cu at 2.18 Å, 1 Li at 2.64 Å and 3 K (1 at 3.11 and 2 at 3.55 Å)", "Cl2": "1 Cu at 2.19 Å, 1 Li at 2.52 Å and 3 K (1 at 3.12, 1 at 3.25 and 1 at 3.85 Å)"}, "lowest_mixture_of_other_formulas": [{"formula": "KCuCl3", "space_group": "P2_1/c", "share_of_atoms": 0.409, "formation_energy_eV_per_atom": -1.373, "structure_is_from": "the Materials Project"}, {"formula": "K2CuCl3", "space_group": "Pnma", "share_of_atoms": 0.273, "formation_energy_eV_per_atom": -1.749, "structure_is_from": "the Materials Project"}, {"formula": "LiCl", "space_group": "Fm-3m", "share_of_atoms": 0.182, "formation_energy_eV_per_atom": -2.07, "structure_is_from": "the Materials Project"}, {"formula": "KCu6Cl8", "space_group": "R-3", "share_of_atoms": 0.136, "formation_energy_eV_per_atom": -0.927, "structure_is_from": "Alexandria"}], "energy_above_that_mixture_meV_per_atom": 73}, "notes_on_the_results": {"notes": ["DFT reaches this structure both by itself and after a learned potential has taken the relaxation's first steps. No distortion of lower symmetry was looked for, except any that an order of spins or orbitals brings, so the crystal may be unstable against one.", "Through its 6 Cl, Li shares corners with 6 Cu. Through its 3 Cl, Cu shares corners with 3 Li. That count leaves out K.", "The magnetic order is undecided, since the lowest states are too close to rank with confidence.", "Occupations of the d shells' natural orbitals, out of 1 for each spin, with U = 3 eV on Cu: Cu, majority 1.00 × 2, 0.99 × 2, 0.98 and minority 1.00 × 2, 0.99, 0.98, 0.72.", "The electrons with a U may settle in several states, and this is the lowest that a search found in this cell.", "Its Fermi level lies about 0.2 eV above a gap of about 0.4 eV, with 1 electron between them for every 11 atoms, and about 0.3 eV below a gap of about 3.5 eV, with 1 hole between them for every 11 atoms.", "The crystal comes out as a metal with its U, which suits insulators: a U favours moments, and an order of charges or orbitals that would open a gap can be missed."]}, "run_times": {"relaxation_and_ground_state": ["The learned potential PET-MAD, first guess at the structure, which DFT may not use (11 atoms): 19 s on 4 vCPUs (Intel Xeon).", "r²SCAN+U+rVV10 single point, 7 runs (11 atoms): from 13 s to 31 s (both of those: 3×3×3 k-mesh, spin-polarised, light settings) on 4 vCPUs (Intel Xeon), summing to 2.3 min.", "r²SCAN+U+rVV10 single point, 20 runs (spin-polarised): from 7 s (11 atoms, 72 k-points, light settings) to 84 s (44 atoms, 32 k-points, light settings) on 16 vCPUs (Intel Xeon), summing to 7.9 min.", "r²SCAN+U+rVV10 search for the lowest filling of the orbitals, 3 runs (11 atoms, spin-polarised, light settings): from 19 s (16 k-points) to 3.1 min (12 k-points) on 4 vCPUs (Intel Xeon), summing to 4.5 min.", "r²SCAN+U+rVV10 relaxation, 3 runs (11 atoms, spin-polarised): from 14 s (60 k-points, 2 steps) to 42 s (135 k-points, 6 steps) on 16 vCPUs (Intel Xeon), summing to 74 s.", "r²SCAN+U+rVV10 single point with band energies, 2 runs (11 atoms, 384 k-points, spin-polarised): 28 s (bands at 10 k-points) and 46 s (bands at 242 k-points) on 16 vCPUs (Intel Xeon).", "Together these used 3.2 vCPU-hours."]}}